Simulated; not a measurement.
{"formula": "Sc2MgTiN", "space_group": "P4/mmm", "property": "electric field gradients and quadrupole couplings", "method": {"name": "r²SCAN", "program": "dft", "known_error": "In our tests on 74 crystals, 83 quadrupole couplings of various elements lay typically 10% from the measured ones, and within 25% four times in five, though small ones can be far off."}, "notes": ["The gradients are for atoms at rest. Vzz is the tensor's principal value of largest size. A coupling is the size of eQVzz/h, for the isotope's tabulated quadrupole moment Q (Stone, IAEA, INDC(NDS)-0833, 2021)."], "caution": "Some of these results are doubtful; see the notes after them.", "structure": {"cell": {"a": 4.489, "c": 4.215}, "sites": [["Sc", "2e", 0, 0.5, 0.5], ["Mg", "1a", 0, 0, 0], ["Ti", "1c", 0.5, 0.5, 0], ["N", "1d", 0.5, 0.5, 0.5]], "relaxed_in": "r²SCAN", "starting_structure": "a calculated one from the Alexandria database"}, "values": {"sites": {"Sc": {"Vzz_1e21_V_per_m2": -5.27, "asymmetry": 0.32, "Vzz_axis": "at right angles to c (towards a neighbouring N)", "isotope": "45Sc", "quadrupole_coupling_size_MHz": 28.0, "highest_NQR_line_MHz": 5.94}, "Mg": {"Vzz_1e21_V_per_m2": -0.15, "asymmetry": 0.0, "isotope": "25Mg", "quadrupole_coupling_size_MHz": 0.729, "highest_NQR_line_MHz": 0.219}, "Ti": {"Vzz_1e21_V_per_m2": -9.52, "asymmetry": 0.0, "isotope": "49Ti", "quadrupole_coupling_size_MHz": 56.9, "highest_NQR_line_MHz": 12.2}, "N": {"Vzz_1e21_V_per_m2": -0.74, "asymmetry": 0.0, "isotope": "14N", "quadrupole_coupling_size_MHz": 0.368, "highest_NQR_line_MHz": 0.276}}}, "ground_state": {"method": "r²SCAN", "program": "dft", "energy_above_hull_meV_per_atom": 62, "magnetic_order": "none"}, "notes_on_the_results": {"notes": ["At Mg, Ti and N, a coarser mesh of k-points may change the gradient by up to a quarter, or by 0.04 × 10²¹ V/m² where it is small."]}, "run_times": {"this_property": ["r²SCAN single point with electric field gradients, 2 runs (5 atoms): 14 s (2,178 k-points) and 24 s (4,394 k-points) on 4 vCPUs (AMD EPYC)."]}}